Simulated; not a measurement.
{"formula": "CsMn2O4", "space_group": "Pmmn", "property": "electric field gradients and quadrupole couplings", "method": {"name": "r²SCAN+U (U = 1.7 eV on Mn)", "program": "dft", "known_error": "In our tests on 74 crystals, none a known magnet or with a U, 83 quadrupole couplings lay typically 10% from the measured ones, but small ones can be far off, and in four salts with nearly degenerate d orbitals Fe's Mössbauer splittings were mostly 1.6 to 3 times too large."}, "notes": ["The gradients are for atoms at rest. Vzz is the tensor's principal value of largest size. A coupling is the size of eQVzz/h, for the isotope's tabulated quadrupole moment Q (Stone, IAEA, INDC(NDS)-0833, 2021). A site's number counts its element's sites in the structure's order.", "The gradients are those of the magnetic state, whose order, uneven filling of the orbitals or slight distortion can give a site a gradient or an asymmetry that the structure's symmetry forbids. Where it makes a site's atoms differ, the largest is given. An NQR line leaves out the hyperfine field of that order, which would split it.", "The remaining notes are on the crystal's structure and ground state.", "In our tests on oxides, the gap in r²SCAN with a U missed measured ones by 0.5 eV on average, and was about as often too wide as too narrow.", "r²SCAN+U can choose the wrong magnetic order, or give one to a crystal that really has none."], "caution": "Some of these results are doubtful; see the notes after them.", "values": {"sites": {"Cs1": {"Vzz_1e21_V_per_m2": -20.3, "asymmetry": 0.32, "isotope": "133Cs", "quadrupole_coupling_size_MHz": 1.68, "highest_NQR_line_MHz": 0.357}, "Cs2": {"Vzz_1e21_V_per_m2": -30.2, "asymmetry": 0.01, "isotope": "133Cs", "quadrupole_coupling_size_MHz": 2.5, "highest_NQR_line_MHz": 0.536}, "Mn1": {"Vzz_1e21_V_per_m2": 2.72, "asymmetry": 0.25, "Vzz_axis": "at 59° to its shortest bond (to O)", "isotope": "55Mn", "quadrupole_coupling_size_MHz": 21.7, "highest_NQR_line_MHz": 6.42}, "Mn2": {"Vzz_1e21_V_per_m2": 2.5, "asymmetry": 0.78, "Vzz_axis": "at 85° to its shortest bond (to O)", "isotope": "55Mn", "quadrupole_coupling_size_MHz": 20.0, "highest_NQR_line_MHz": 5.47}, "O1": {"Vzz_1e21_V_per_m2": 3.88, "asymmetry": 0.72, "isotope": "17O", "quadrupole_coupling_size_MHz": 2.4, "highest_NQR_line_MHz": 0.666}, "O2": {"Vzz_1e21_V_per_m2": 4.0, "asymmetry": 0.88, "isotope": "17O", "quadrupole_coupling_size_MHz": 2.47, "highest_NQR_line_MHz": 0.668}, "O3": {"Vzz_1e21_V_per_m2": -6.36, "asymmetry": 0.39, "isotope": "17O", "quadrupole_coupling_size_MHz": 3.94, "highest_NQR_line_MHz": 1.15}}}, "structure": {"origin_choice": 2, "cell": {"a": 5.735, "b": 13.937, "c": 5.331}, "sites": [["Cs", "2a", 0.25, 0.25, 0.1372], ["Cs", "2b", 0.25, 0.75, 0.3956], ["Mn", "4c", 0, 0, 0], ["Mn", "4e", 0.25, 0.0021, 0.5014], ["O", "4e", 0.25, 0.0659, 0.8232], ["O", "4e", 0.25, 0.562, 0.1761], ["O", "8g", 0.0018, 0.5771, 0.6261]], "relaxed_in": "r²SCAN+U (U = 1.7 eV on Mn)", "starting_structure": "a guess, made by putting other elements into another crystal's structure, and relaxing or resizing it with learned potentials"}, "ground_state": {"method": "r²SCAN+U", "program": "dft", "energy_above_hull_meV_per_atom": 0, "magnetic_order": "ferromagnetic", "kind_of_order_is_decided_in_this_method": false}, "notes_on_the_results": {"notes": ["By Löwdin's projections, Mn1's d orbitals hold 5.04 electrons, and dxy + dx²−y² − (dxz + dyz)/2 − dz² is +0.04, with z along the axis of Vzz; Mn2's d orbitals hold 4.97 electrons, and dxy + dx²−y² − (dxz + dyz)/2 − dz² is +0.03, with z along the axis of Vzz. These counts move charge from anions to cations, so they compare only between sites with like neighbours, and to about 0.03 electron. A positive imbalance makes Vzz more positive, but uneven p orbitals, which aren't counted, often outweigh it.", "Where the asymmetry is near 1, Vzz's sign and axis say little.", "The remaining notes are on the crystal's structure and ground state.", "The magnetic order is undecided, since the lowest states are too close to rank with confidence.", "The gap depends on the order: in r²SCAN+U and on the same k-points, another state, with opposed spins and no net moment, has a gap that is 0.11 eV wider.", "The electrons with a U may settle in several states, and this is the lowest that a search found in this cell."]}, "run_times": {"this_property": ["r²SCAN+U single point with electric field gradients (28 atoms, 128 k-points, spin-polarised): 93 s on 16 vCPUs (Intel Xeon).", "r²SCAN+U single point (28 atoms, 128 k-points, spin-polarised): 1.9 min on 16 vCPUs (Intel Xeon).", "Together these used 55 vCPU-minutes."]}}